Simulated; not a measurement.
{"formula": "RbCaPuBr6", "space_group": "P-31c", "property": "Bader charges", "method": {"name": "r²SCAN+U (U = 1 eV on Pu), with Bader's analysis of the density", "program": "our DFT code", "known_error": "In our tests on over 100 crystals, our DFT code's and VASP's mean charges of an element differed by 0.01 e in the median, and by about 0.3 e at most, in perchlorates, where our DFT code's match a calculation with all the electrons."}, "notes": ["A Bader charge is not an oxidation state: in a salt it's usually smaller, and in an alloy it also counts how the atoms share the space.", "Our own script averages the atoms' charges, and gives any maximum of the density on a bond between two like atoms of a non-metal or metalloid to those atoms.", "The values leave out spin–orbit coupling.", "The remaining notes are on the crystal's structure and ground state.", "With spin–orbit coupling a gap in r²SCAN+U is usually too narrow, so it needn't be nearer the real one than the gap without.", "r²SCAN+U can choose the wrong magnetic order, or give one to a crystal that really has none."], "caution": "The crystal's structure or ground state is in some doubt; see the notes after the results.", "values": {"mean_charges_e": {"Rb": 0.88, "Ca": 1.57, "Pu": 1.96, "Br": -0.74}, "mean_basin_volumes_Å3": {"Rb": 30.8, "Ca": 13.9, "Pu": 21.6, "Br": 44.7}}, "structure": {"cell": {"a": 7.54, "c": 14.703}, "sites": [["Rb", "2b", 0, 0, 0], ["Ca", "2c", "1/3", "2/3", 0.25], ["Pu", "2d", "2/3", "1/3", 0.25], ["Br", "12i", 0.0007, 0.3711, 0.6383]], "relaxed_in": "r²SCAN+U (U = 1 eV on Pu)", "starting_structure": "a calculated one from the Alexandria database"}, "ground_state": {"method": "r²SCAN+U", "program": "our DFT code", "energy_above_hull_meV_per_atom": 7, "magnetic_order": "ferromagnetic", "kind_of_order_is_decided_in_this_method": false}, "notes_on_the_results": {"notes": ["The basins leave out 8% of the cell, where the density is under 0.001 electrons per bohr³.", "The remaining notes are on the crystal's structure and ground state.", "The ground state's moments on plutonium are the spins alone, without the orbital moments that spin–orbit coupling brings. The real moments on plutonium, and their order, may be quite different, or they may vanish.", "The magnetic order is undecided, since the lowest states are too close to rank with confidence. The spins lie 7.5 Å or more apart and hardly couple, so they would be paramagnetic at all but the lowest temperatures.", "An order of the f orbitals strains the crystal by up to 0.2% and shifts atoms by up to 0.03 Å, which is averaged out in the structure that is given."]}, "run_times": {"this_property": ["Our DFT code, r²SCAN+U single point with Bader charges (18 atoms, 60 k-points, spin-polarised): 68 s on 16 vCPUs (AMD EPYC)."]}}